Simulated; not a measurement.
{"material": "amorphous SiO₂/largely crystalline HfO₂ with an oxide layer of 75% Zr and 25% Sc", "family": "dipole layers between amorphous silica and largely crystalline hafnia", "design": {"dopant": "Zr", "codopant": "Sc", "share": 25}, "added_cations_1e14_per_cm2": {"Sc": 1.81, "Zr": 5.44}, "method": "Learned potentials made this structure. NEP89 quenched the two films, and PET-MAD relaxed them, and then, with every mass set to 25 u, melted the middle of the stack at 5000 K, held it at 3200 K for 4.5 ps, cooled it to 1400 K in 9 ps and then to 100 K, and relaxed it. r²SCAN at 500 eV (PAW, Γ point, dipole correction) then relaxed it for up to 12 steps, towards 0.12 eV/Å. Atoms tagged 0 stayed where the potentials put them, and those tagged 2 moved as one body. The undoped stacks' and crystalline oxides' values were calculated beforehand in the DFT code, with the same PAW files. A threshold shift is the vacuum step of a blank, which is the same stack with a layer of HfO₂, less this stack's.", "check_against_measurements": "This method missed its check: for six elements, differences between mean shifts were 0.32 V off, where 0.25 was allowed and predicting no change gives 0.44. That supports a large change's direction, and not its size. The other quantities are unchecked. Measured with Sc alone, in other stacks: −0.05 V for a whole film of its oxide, with fixed charge taken out (Adachi et al., ECS Transactions 11(4), 157, 2007). No measured shift was compared for Zr.", "limits": "There is no silicon channel, gate metal or fixed charge, and the layer was put at the interface by hand. The potentials have no explicit long-range electrostatics. PET-MAD's energies favour large dipoles more than r²SCAN's do, so it probably exaggerates differences between layers. The slab's free faces can set its gap. The melt's height is fixed by an assumed volume for each oxide, which the added thickness mostly repeats.", "note": "This is one small glass. Its step scatters from glass to glass by 0.6 to 1.2 V, depending on the layer, so only the mean of many is a prediction. A state's shares are as the DFT code divides it among the atoms, and another division would give other shares.", "zero_of_the_shifts": "The blank only adds HfO₂ to HfO₂, which should shift nothing, yet its vacuum step lies 0.26 ± 0.05 V from that of the stack with no layer, for an unknown cause. So the zero of these shifts is unsure by about that much, and those from the blank were mostly more negative than the measured ones. This layer's mean shift is negative from the blank and positive from the stack with no layer, so the calculation doesn't show which way it moves a threshold.", "threshold_shift_of_all_cells_V": {"mean": -0.095, "standard_error": 0.066, "cells": 127, "mean_from_the_stack_with_no_layer": 0.167}, "r2SCAN": {"vacuum_step_hafnia_less_silica_eV": -1.015, "slab_gap_eV": 4.263, "highest_filled_state_shares": {"O": 0.94, "Si": 0.0, "Hf": 0.05, "Zr": 0.01, "Sc": 0.0}, "lowest_empty_state_shares": {"O": 0.36, "Si": 0.01, "Hf": 0.18, "Zr": 0.36, "Sc": 0.09}, "threshold_shift_V": -0.776, "largest_force_left_eV_per_angstrom": 0.114, "dopants": {"Sc": {"effective_coordination_number": 4.56, "oxygen_bond_angstrom": 2.06, "share_of_its_oxygens_on_Si": 0.33, "share_of_its_oxygens_on_Hf": 0.67}, "Zr": {"effective_coordination_number": 5.73, "oxygen_bond_angstrom": 2.103, "share_of_its_oxygens_on_Si": 0.4, "share_of_its_oxygens_on_Hf": 0.7}}, "Si_O_Si_bridges": 39, "oxygens_on_one_Si": 18, "O_O_bonds": 0}, "structure_from_the_learned_potentials": {"cell_angstrom": [10.5, 10.5, 29.0], "elements": "O O Si O Si O Si O O O O Si O Si O O Si O O O O O O Si O O O O Si O O O Si Si Si O O Si O O Si O Si O O Si Si O O Si O Si Si O Si Si O O O O O O O O O O O Si O O Si Si Hf O O Hf O Hf Hf O O O O O O Hf O Hf O O O O O Hf Hf O Hf Hf O O Hf Hf O O Hf Hf Hf O O Hf O Hf O O O O O O Hf Hf O O O Hf O Hf O O O O O O O O O O O O Hf O O O Hf Hf Zr Zr O O O O Sc O Zr O O O Sc O O O O Zr O Zr O O Zr", "tags": "11100011000100101010111111001111011110100100110001010000101110011011010122222211221222221121222212211121121121211122221212121121112111112112112111111111111111111111111", "positions_angstrom": [[7.065, 2.73, 10.394], [2.987, 5.075, 10.221], [1.507, 5.736, 10.512], [10.055, 2.446, 8.989], [4.059, 4.326, 6.039], [10.076, 6.903, 7.831], [5.01, 7.823, 12.724], [5.875, 8.181, 14.063], [9.13, 8.247, 5.952], [6.52, 6.773, 7.794], [8.006, 0.011, 5.884], [5.015, 9.75, 10.404], [5.602, 4.932, 5.973], [1.937, 6.441, 5.731], [1.297, 7.168, 9.77], [5.473, 0.71, 6.622], [3.267, 5.853, 15.866], [7.048, 4.171, 8.026], [5.835, 6.704, 11.86], [9.766, 10.467, 7.737], [8.728, 0.618, 10.256], [5.289, 8.379, 9.569], [3.596, 0.047, 10.18], [3.144, 1.464, 9.506], [5.369, 4.87, 9.64], [8.391, 6.879, 12.467], [3.003, 5.303, 5.193], [2.064, 6.485, 7.356], [0.16, 2.507, 13.165], [7.197, 0.819, 12.42], [1.768, 2.021, 10.176], [3.043, 5.347, 14.332], [3.913, 1.186, 6.466], [7.379, 6.583, 11.277], [6.83, 4.142, 9.66], [6.104, 0.377, 10.103], [1.485, 5.862, 12.119], [9.46, 9.825, 6.247], [7.692, 5.176, 10.561], [7.665, 1.368, 8.079], [1.809, 9.397, 5.989], [7.746, 7.682, 10.092], [6.841, 5.403, 6.971], [6.835, 9.361, 7.998], [10.396, 0.987, 13.551], [0.419, 2.949, 10.224], [6.793, 7.977, 8.853], [0.389, 10.054, 5.463], [3.007, 0.001, 5.756], [4.734, 2.181, 14.159], [3.948, 2.685, 5.747], [3.957, 4.313, 9.129], [1.074, 7.456, 8.192], [0.328, 6.162, 5.426], [9.141, 1.09, 8.753], [9.542, 6.713, 6.304], [3.748, 2.455, 15.405], [3.537, 4.511, 7.52], [4.096, 2.773, 9.641], [4.485, 0.716, 13.541], [0.559, 4.552, 9.959], [3.166, 1.264, 7.911], [1.465, 8.93, 7.552], [8.556, 4.401, 16.193], [5.238, 9.281, 11.974], [2.218, 7.992, 5.227], [9.727, 3.407, 14.168], [7.297, 1.174, 10.865], [8.254, 5.712, 6.191], [10.187, 2.778, 11.635], [6.946, 0.243, 7.128], [9.94, 4.525, 15.317], [10.02, 8.9, 23.369], [3.017, 2.403, 21.801], [8.266, 4.807, 23.796], [8.269, 0.993, 22.281], [10.015, 2.405, 21.798], [4.768, 0.993, 22.284], [6.645, 7.898, 19.636], [8.555, 0.976, 16.245], [3.017, 7.651, 21.784], [1.268, 10.045, 23.801], [8.186, 1.319, 20.154], [8.272, 10.049, 23.802], [10.019, 5.124, 21.982], [6.519, 8.902, 23.373], [6.517, 10.378, 21.992], [1.27, 6.238, 22.264], [1.195, 6.368, 20.134], [4.427, 3.627, 19.423], [4.765, 10.048, 23.807], [5.35, 9.827, 15.956], [10.024, 7.651, 21.782], [3.019, 3.656, 23.382], [6.518, 3.66, 23.377], [8.266, 2.363, 23.753], [1.25, 10.124, 17.76], [10.017, 3.657, 23.38], [10.02, 10.378, 21.986], [6.779, 4.484, 19.55], [4.837, 10.293, 17.902], [1.204, 5.261, 18.303], [4.77, 2.361, 23.758], [4.814, 1.161, 20.089], [10.015, 2.336, 19.654], [1.269, 0.992, 22.28], [7.317, 2.648, 16.412], [10.038, 4.322, 19.276], [1.268, 7.602, 23.74], [10.025, 7.696, 19.656], [1.269, 4.801, 23.798], [3.065, 2.205, 19.709], [8.307, 6.496, 20.109], [3.005, 6.348, 18.442], [6.518, 5.124, 21.976], [8.271, 7.609, 23.735], [6.514, 2.404, 21.797], [3.02, 5.121, 21.984], [3.085, 7.928, 19.604], [8.269, 6.242, 22.262], [10.294, 9.244, 16.806], [4.77, 4.805, 23.798], [6.606, 6.598, 18.05], [3.018, 8.9, 23.372], [6.359, 1.291, 17.899], [6.226, 10.353, 13.898], [1.264, 2.358, 23.754], [4.887, 6.536, 20.106], [1.692, 2.996, 13.32], [3.099, 9.129, 17.828], [6.52, 7.654, 21.783], [1.122, 0.94, 16.08], [10.191, 0.8, 18.419], [1.287, 1.335, 20.252], [8.279, 2.892, 18.305], [4.677, 3.346, 13.062], [4.772, 7.608, 23.735], [8.489, 9.013, 19.549], [6.458, 2.533, 19.602], [3.018, 10.376, 21.988], [10.043, 6.467, 18.009], [4.864, 9.021, 19.592], [4.769, 6.24, 22.263], [9.917, 10.45, 15.15], [6.183, 7.873, 16.222], [8.93, 7.584, 14.202], [6.265, 1.911, 14.81], [0.641, 4.147, 16.359], [1.687, 3.261, 18.581], [0.273, 8.549, 14.082], [3.02, 4.248, 12.699], [10.292, 5.959, 14.599], [2.188, 2.605, 16.515], [3.445, 7.636, 13.0], [2.139, 7.021, 15.845], [8.199, 9.506, 14.428], [8.288, 0.097, 18.195], [6.054, 3.974, 17.142], [3.086, 4.599, 16.895], [7.856, 7.048, 15.725], [4.726, 6.441, 16.275], [1.663, 7.082, 13.883], [1.176, 8.915, 19.48], [8.302, 5.054, 18.357], [6.67, 9.121, 17.877], [3.11, 1.193, 17.894], [4.939, 5.252, 18.337]]}, "structure_after_r2SCAN": {"cell_angstrom": [10.5, 10.5, 29.0], "elements": "O O Si O Si O Si O O O O Si O Si O O Si O O O O O O Si O O O O Si O O O Si Si Si O O Si O O Si O Si O O Si Si O O Si O Si Si O Si Si O O O O O O O O O O O Si O O Si Si Hf O O Hf O Hf Hf O O O O O O Hf O Hf O O O O O Hf Hf O Hf Hf O O Hf Hf O O Hf Hf Hf O O Hf O Hf O O O O O O Hf Hf O O O Hf O Hf O O O O O O O O O O O O Hf O O O Hf Hf Zr Zr O O O O Sc O Zr O O O Sc O O O O Zr O Zr O O Zr", "tags": "11100011000100101010111111001111011110100100110001010000101110011011010122222211221222221121222212211121121121211122221212121121112111112112112111111111111111111111111", "positions_angstrom": [[7.188, 2.758, 10.391], [3.075, 5.143, 10.183], [1.591, 5.761, 10.541], [10.055, 2.446, 8.989], [4.059, 4.326, 6.039], [10.076, 6.903, 7.831], [5.328, 7.91, 12.772], [6.276, 8.31, 14.044], [9.13, 8.247, 5.952], [6.52, 6.773, 7.794], [8.006, 0.011, 5.884], [5.105, 9.788, 10.439], [5.602, 4.932, 5.973], [1.937, 6.441, 5.731], [1.308, 7.167, 9.766], [5.473, 0.71, 6.622], [3.742, 5.912, 15.789], [7.048, 4.171, 8.026], [6.102, 6.75, 11.916], [9.766, 10.467, 7.737], [8.785, 0.58, 10.238], [5.333, 8.398, 9.61], [3.68, 0.065, 10.197], [3.173, 1.452, 9.506], [5.421, 4.843, 9.689], [8.711, 6.929, 12.349], [3.003, 5.303, 5.193], [2.064, 6.485, 7.356], [0.581, 2.544, 13.061], [7.448, 0.899, 12.433], [1.762, 1.941, 10.105], [3.426, 5.371, 14.288], [3.913, 1.186, 6.466], [7.606, 6.624, 11.244], [6.904, 4.158, 9.666], [6.176, 0.434, 10.148], [1.736, 5.99, 12.126], [9.46, 9.825, 6.247], [7.808, 5.205, 10.508], [7.665, 1.368, 8.079], [1.809, 9.397, 5.989], [7.834, 7.716, 10.028], [6.841, 5.403, 6.971], [6.835, 9.361, 7.998], [10.965, 1.031, 13.548], [0.464, 2.923, 10.22], [6.793, 7.977, 8.853], [0.389, 10.054, 5.463], [3.007, 0.001, 5.756], [5.141, 2.347, 14.077], [3.948, 2.685, 5.747], [4.007, 4.318, 9.119], [1.074, 7.456, 8.192], [0.328, 6.162, 5.426], [9.141, 1.09, 8.753], [9.542, 6.713, 6.304], [4.086, 2.675, 15.245], [3.537, 4.511, 7.52], [4.094, 2.785, 9.653], [4.866, 0.848, 13.557], [0.657, 4.537, 10.037], [3.166, 1.264, 7.911], [1.465, 8.93, 7.552], [9.045, 4.504, 16.149], [5.418, 9.34, 11.983], [2.218, 7.992, 5.227], [10.292, 3.45, 14.177], [7.405, 1.207, 10.876], [8.254, 5.712, 6.191], [10.276, 2.709, 11.652], [6.946, 0.243, 7.128], [10.418, 4.621, 15.274], [10.55, 9.082, 23.322], [3.546, 2.585, 21.753], [8.795, 4.989, 23.748], [8.798, 1.175, 22.233], [10.544, 2.587, 21.75], [5.297, 1.175, 22.236], [7.156, 8.044, 19.598], [9.015, 1.088, 16.218], [3.546, 7.833, 21.736], [1.798, 10.227, 23.754], [8.704, 1.494, 20.116], [8.801, 10.231, 23.754], [10.548, 5.306, 21.934], [7.048, 9.084, 23.326], [7.046, 10.56, 21.944], [1.799, 6.42, 22.216], [1.716, 6.542, 20.074], [4.972, 3.792, 19.416], [5.294, 10.23, 23.759], [5.821, 9.978, 15.963], [10.553, 7.833, 21.734], [3.548, 3.838, 23.334], [7.047, 3.842, 23.33], [8.795, 2.545, 23.706], [1.763, 10.317, 17.765], [10.546, 3.839, 23.332], [10.549, 10.56, 21.938], [7.299, 4.671, 19.5], [5.344, 10.461, 17.949], [1.717, 5.467, 18.215], [5.299, 2.543, 23.71], [5.324, 1.314, 20.028], [10.533, 2.517, 19.61], [1.798, 1.174, 22.232], [7.781, 2.776, 16.372], [10.546, 4.493, 19.194], [1.798, 7.784, 23.692], [10.536, 7.866, 19.61], [1.798, 4.983, 23.75], [3.585, 2.395, 19.67], [8.823, 6.66, 20.053], [3.537, 6.515, 18.404], [7.048, 5.306, 21.928], [8.8, 7.791, 23.688], [7.043, 2.586, 21.749], [3.549, 5.303, 21.936], [3.589, 8.083, 19.572], [8.798, 6.424, 22.214], [10.878, 9.378, 16.786], [5.299, 4.987, 23.75], [7.078, 6.766, 17.987], [3.547, 9.082, 23.324], [6.866, 1.458, 17.877], [6.569, 10.464, 13.976], [1.793, 2.54, 23.707], [5.409, 6.695, 20.068], [2.077, 3.118, 12.861], [3.613, 9.313, 17.825], [7.05, 7.836, 21.736], [1.568, 1.125, 16.092], [10.667, 0.963, 18.4], [1.815, 1.494, 20.192], [8.768, 3.052, 18.272], [5.103, 3.47, 12.935], [5.301, 7.79, 23.688], [9.002, 9.174, 19.511], [6.974, 2.725, 19.571], [3.548, 10.558, 21.94], [10.541, 6.648, 17.955], [5.377, 9.176, 19.596], [5.298, 6.422, 22.215], [10.392, 10.536, 15.146], [6.649, 8.003, 16.209], [9.271, 7.701, 14.077], [6.643, 2.09, 14.801], [1.145, 4.326, 16.316], [2.195, 3.462, 18.572], [0.628, 8.628, 14.064], [3.456, 4.409, 12.54], [10.654, 6.059, 14.538], [2.657, 2.759, 16.514], [3.79, 7.68, 13.118], [2.52, 6.992, 15.879], [8.617, 9.617, 14.434], [8.766, 0.281, 18.202], [6.539, 4.116, 17.103], [3.632, 4.713, 16.888], [8.278, 7.138, 15.641], [5.182, 6.578, 16.152], [1.988, 7.138, 13.92], [1.681, 9.084, 19.457], [8.816, 5.217, 18.299], [7.16, 9.286, 17.865], [3.639, 1.386, 17.852], [5.437, 5.4, 18.294]]}, "run_times": ["melt and quench of 2 cells with the learned potential PET-MAD, 64 runs (167 atoms): 2,352 to 5,204 s each on 4 vCPUs (AMD EPYC, Intel Xeon).", "r²SCAN relaxation, 128 runs (167 atoms): 99 to 1,208 s each on 16 vCPUs (AMD EPYC, Intel Xeon).", "HSE06 single point, 4 runs (167 atoms): 460 to 646 s each on 16 vCPUs (AMD EPYC)."]}